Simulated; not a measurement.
{"formula": "Ba2PmSbO6", "space_group": "Fm-3m", "property": "refractive index and optical absorption", "method": {"name": "r²SCAN by independent particles, moved to HSE06's gap, without excitons, local fields, phonons or spin–orbit coupling", "program": "our DFT code", "known_error": "We have no test with 4f electrons held in the core, and in our tests on 54 other crystals with direct gaps over 1.2 eV, it missed the refractive index measured below the gap by 3% on average."}, "notes": ["If p, d or f levels of Sb form a band edge, spin–orbit coupling mixes them, which can brighten a weak or forbidden transition, though not one that parity forbids. The 4f electrons of Pm are held in the core, so every transition from or to them is missing, and the real crystal can absorb light below these onsets.", "The remaining notes are on the crystal's structure and ground state.", "Pm is calculated as trivalent, with its 4f electrons held in the core, so their moment and levels are left out. Its PAW file is pslibrary's, regenerated with an added f projector that was set by agreement with VASP.", "The gap in r²SCAN is usually too narrow, but the 4f levels that are left out, above all Pr's and Tb's, can really lie inside a wide gap, and make the real one narrower still.", "The ground state's values with spin–orbit coupling are our DFT code's without it, plus the changes that VASP finds in r²SCAN, since our DFT code can't add it with our PAW files that hold 4f electrons in the core."], "structure": {"cell": {"a": 8.567}, "sites": [["Ba", "8c", 0.25, 0.25, 0.25], ["Pm", "4a", 0, 0, 0], ["Sb", "4b", 0.5, 0.5, 0.5], ["O", "24e", 0.2678, 0, 0]], "relaxed_in": "r²SCAN", "starting_structure": "a calculated one from the Alexandria database"}, "values": {"refractive_index_at_long_wavelengths": 1.94, "electronic_permittivity": 3.77, "refractive_index_at_589_nm": 1.97, "abbe_number": 43, "onset_of_direct_absorption_at_1_per_μm_eV": 6.28, "onset_above_band_gap_eV": 0.56, "onset_of_direct_absorption_at_10_per_μm_eV": 6.64, "direct_absorption_at_589_nm_per_μm": 0, "efficiency_of_an_ideal_solar_cell_0.5_μm_thick_by_direct_absorption_percent": 0.0}, "ground_state": {"method": "r²SCAN", "program": "our DFT code", "energy_above_hull_meV_per_atom": 0, "magnetic_order_without_4f_moments": "none"}, "notes_on_the_results": {"notes": ["Every transition is moved up by 0.92 eV, which makes the least direct gap 5.72 eV, as in HSE06. That is also its band gap.", "The transition across r²SCAN's least direct gap, at Γ, is forbidden or nearly so: its Kane energy 2|p|²/m is under 0.01 eV. The first transition at that point whose mean Kane energy is 1 eV or more lies 0.58 eV higher.", "Direct absorption that is under 1 per μm, but can still matter in a thick piece, begins at the least direct gap of 5.72 eV.", "Up to 13 eV, the mean ε₂, smoothed by 0.1 eV, has peaks of 8.1 at 7.4 eV and 4.2 at 9.8 eV.", "The onsets share the error of HSE06's gap. In our tests on crystals other than halides to which it gave 4 to 6 eV, HSE06 missed 14 measured band gaps by 0.4 eV on average, nearly always too narrow, and 28 edges of absorption by as much, either way."]}, "run_times": {"this_property": ["Our DFT code, HSE06 single point with band energies (10 atoms, 3×3×3 k-mesh, bands at 4 k-points): 24 s on 16 vCPUs (Intel Xeon).", "Our DFT code, r²SCAN single point with independent-particle optics (10 atoms, 5×5×5 k-mesh, 89 bands, k·p interpolation between the k-points): 30 s on 4 vCPUs (Intel Xeon).", "Our DFT code, r²SCAN single point with independent-particle optics (10 atoms, 5×5×5 k-mesh, 1 k-point for the optics, 36 empty bands): 7 s on 4 vCPUs (Intel Xeon).", "Together these used 8.9 vCPU-minutes."]}}